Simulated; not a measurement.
{"formula": "C2H8N5O3P", "space_group": "P2_1/c", "property": "electric field gradients and quadrupole couplings", "method": {"name": "r²SCAN+rVV10", "program": "dft", "known_error": "In our tests on 74 crystals, 83 quadrupole couplings of various elements lay typically 10% from the measured ones, and within 25% four times in five, though small ones can be far off."}, "notes": ["The gradients are for atoms at rest. Vzz is the tensor's principal value of largest size. A coupling is the size of eQVzz/h, for the isotope's tabulated quadrupole moment Q (Stone, IAEA, INDC(NDS)-0833, 2021). A site's number counts its element's sites in the structure's order.", "Our tests had no ²H, and no ¹⁴N in a molecule. Where water or a CH₃, NH₃ or NH₄ group turns, a measured coupling is an average, and can be far smaller.", "The remaining notes are on the crystal's structure and ground state.", "In a crystal of molecules, the gap in r²SCAN+rVV10 was typically 35 to 45% narrower than by G₀W₀ in our tests."], "caution": "Some of these results are doubtful; see the notes after them.", "structure": {"cell": {"a": 8.012, "b": 11.395, "c": 7.605, "beta": 94.99}, "sites": [["C", "4e", 0.0294, 0.0961, 0.2882], ["C", "4e", 0.1653, 0.5079, 0.3842], ["H", "4e", 0.1081, 0.2645, 0.3389], ["H", "4e", 0.1309, 0.569, 0.8783], ["H", "4e", 0.1486, 0.6961, 0.3799], ["H", "4e", 0.22, 0.1529, 0.4596], ["H", "4e", 0.3595, 0.0817, 0.9995], ["H", "4e", 0.3606, 0.5668, 0.5465], ["H", "4e", 0.4518, 0.6089, 0.1886], ["H", "4e", 0.4621, 0.1537, 0.7095], ["P", "4e", 0.4328, 0.6837, 0.0417], ["O", "4e", 0.2545, 0.6817, 0.9603], ["O", "4e", 0.443, 0.1246, 0.5831], ["O", "4e", 0.4979, 0.6955, 0.5973], ["N", "4e", 0.0378, 0.5193, 0.8117], ["N", "4e", 0.0832, 0.0768, 0.7979], ["N", "4e", 0.1001, 0.6159, 0.3353], ["N", "4e", 0.1255, 0.1772, 0.3695], ["N", "4e", 0.293, 0.0063, 0.0097]], "relaxed_in": "r²SCAN+rVV10", "starting_structure": "a measured one from the Crystallography Open Database"}, "values": {"sites": {"C1": {"Vzz_1e21_V_per_m2": 1.15, "asymmetry": 0.93}, "C2": {"Vzz_1e21_V_per_m2": -1.72, "asymmetry": 0.25}, "H1": {"Vzz_1e21_V_per_m2": 2.72, "asymmetry": 0.25, "isotope": "2H", "quadrupole_coupling_size_MHz": 0.188, "highest_NQR_line_MHz": 0.153}, "H2": {"Vzz_1e21_V_per_m2": 2.55, "asymmetry": 0.23, "isotope": "2H", "quadrupole_coupling_size_MHz": 0.176, "highest_NQR_line_MHz": 0.143}, "H3": {"Vzz_1e21_V_per_m2": 2.44, "asymmetry": 0.23, "isotope": "2H", "quadrupole_coupling_size_MHz": 0.169, "highest_NQR_line_MHz": 0.136}, "H4": {"Vzz_1e21_V_per_m2": 3.32, "asymmetry": 0.19, "isotope": "2H", "quadrupole_coupling_size_MHz": 0.229, "highest_NQR_line_MHz": 0.183}, "H5": {"Vzz_1e21_V_per_m2": 3.24, "asymmetry": 0.19, "isotope": "2H", "quadrupole_coupling_size_MHz": 0.224, "highest_NQR_line_MHz": 0.178}, "H6": {"Vzz_1e21_V_per_m2": 3.09, "asymmetry": 0.21, "isotope": "2H", "quadrupole_coupling_size_MHz": 0.214, "highest_NQR_line_MHz": 0.172}, "H7": {"Vzz_1e21_V_per_m2": 1.71, "asymmetry": 0.02, "isotope": "2H", "quadrupole_coupling_size_MHz": 0.118, "highest_NQR_line_MHz": 0.089}, "H8": {"Vzz_1e21_V_per_m2": 2.32, "asymmetry": 0.13, "isotope": "2H", "quadrupole_coupling_size_MHz": 0.161, "highest_NQR_line_MHz": 0.126}, "P": {"Vzz_1e21_V_per_m2": 3.86, "asymmetry": 0.26}, "O1": {"Vzz_1e21_V_per_m2": 7.64, "asymmetry": 0.25, "isotope": "17O", "quadrupole_coupling_size_MHz": 4.73, "highest_NQR_line_MHz": 1.4}, "O2": {"Vzz_1e21_V_per_m2": 10.7, "asymmetry": 0.93, "isotope": "17O", "quadrupole_coupling_size_MHz": 6.61, "highest_NQR_line_MHz": 1.77}, "O3": {"Vzz_1e21_V_per_m2": 7.78, "asymmetry": 0.34, "isotope": "17O", "quadrupole_coupling_size_MHz": 4.82, "highest_NQR_line_MHz": 1.41}, "N1": {"Vzz_1e21_V_per_m2": -8.69, "asymmetry": 0.76, "Vzz_axis": "at 86° to the line to its nearest atom, an H", "isotope": "14N", "quadrupole_coupling_size_MHz": 4.3, "highest_NQR_line_MHz": 4.04}, "N2": {"Vzz_1e21_V_per_m2": 9.78, "asymmetry": 0.16, "Vzz_axis": "at 56° to its shortest bond (to C)", "isotope": "14N", "quadrupole_coupling_size_MHz": 4.84, "highest_NQR_line_MHz": 3.82}, "N3": {"Vzz_1e21_V_per_m2": -6.92, "asymmetry": 0.49, "Vzz_axis": "at 89° to the line to its nearest atom, an H", "isotope": "14N", "quadrupole_coupling_size_MHz": 3.42, "highest_NQR_line_MHz": 2.99}, "N4": {"Vzz_1e21_V_per_m2": -8.08, "asymmetry": 0.49, "Vzz_axis": "at 89° to the line to its nearest atom, an H", "isotope": "14N", "quadrupole_coupling_size_MHz": 3.99, "highest_NQR_line_MHz": 3.48}, "N5": {"Vzz_1e21_V_per_m2": -8.48, "asymmetry": 0.43, "Vzz_axis": "at 76° to the line to its nearest atom, an H", "isotope": "14N", "quadrupole_coupling_size_MHz": 4.19, "highest_NQR_line_MHz": 3.59}}}, "ground_state": {"method": "r²SCAN+rVV10", "program": "dft", "energy_above_hull_meV_per_atom": 131, "magnetic_order": "none"}, "notes_on_the_results": {"notes": ["By Löwdin's projections, N1's p orbital along the axis of Vzz holds 1.57 electrons, and the two across it 1.18 each on average; N2's p orbital along the axis of Vzz holds 0.97 electrons, and the two across it 1.45 each on average; N5's p orbital along the axis of Vzz holds 1.71 electrons, and the two across it 1.28 each on average. These counts move charge from anions to cations, so they compare only between sites with like neighbours, and to about 0.03 electron. In our tests such counts followed large changes of a gradient, but not always those of about 10%.", "Where the asymmetry is near 1, Vzz's sign and axis say little."]}, "run_times": {"this_property": ["r²SCAN+rVV10 single point with electric field gradients (76 atoms, 60 k-points): 26 s on 16 vCPUs (Intel Xeon).", "r²SCAN+rVV10 single point (76 atoms, 60 k-points): 42 s on 16 vCPUs (Intel Xeon).", "Together these used 18 vCPU-minutes."]}}